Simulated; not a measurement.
{"formula": "RbPaBi2", "space_group": "R-3m", "property": "effective masses", "method": {"name": "r²SCAN+rVV10 without spin–orbit coupling or phonons, as the bare bands' conductivity masses, averaged over each edge's carriers at 300 K", "program": "The DFT code and BoltzTraP2 26.3.1"}, "notes": ["A carrier's mass is the harmonic mean over directions.", "The distance to the next band is the least at one k-point, among the states within 0.1 eV of the edge.", "A density-of-states mass gives the effective density of states at 300 K, and can lie under the conductivity mass where a band isn't parabolic.", "In reality an actinide's 5f bands are much changed by spin–orbit coupling and by correlation, which are left out, so the figures for any edge that is made of them are only a rough guide.", "Coordinates of k are in the reciprocal axes of the conventional cell.", "The remaining notes are on the crystal's structure and ground state.", "Few compounds of Pa have been made, so a missing competing phase is likelier than usual.", "The ground state's two gaps alone don't show whether spin–orbit coupling has inverted the bands.", "Without spin–orbit coupling, the gap in r²SCAN+rVV10 of a compound of Pb, Bi or Po can be far wider than the real one, as it is in PbTe and Bi₂Te₃.", "With spin–orbit coupling a gap in r²SCAN+rVV10 is usually too narrow, unless the bands are inverted, so it needn't be nearer the real one than the gap without."], "caution": "Some of these results are doubtful; see the notes after them.", "values": {"electron_mass_mₑ": 14, "electron_masses_by_direction_mₑ": {"in the ab plane": 15, "along c": 14}, "electron_density_of_states_mass_mₑ": 13, "effective_density_of_conduction_states_at_300_K_per_cm3": 1.2e+21, "conduction_bottom_at": "zone-boundary point k = (0, 0, 1.5)", "distance_to_the_next_conduction_band_eV": 0.05, "hole_mass_mₑ": 1.6, "hole_masses_by_direction_mₑ": {"in the ab plane": 1.1, "along c": 7.8}, "hole_density_of_states_mass_mₑ": 10, "effective_density_of_valence_states_at_300_K_per_cm3": 8.4e+20, "valence_top_at": "near k = (0.15, 0.15, 0)", "distance_to_the_next_valence_band_eV": 0.0}, "structure": {"cell": {"a": 4.614, "c": 25.447}, "sites": [["Rb", "3a", 0, 0, 0], ["Pa", "3b", 0, 0, 0.5], ["Bi", "6c", 0, 0, 0.2309]], "relaxed_in": "r²SCAN+rVV10", "starting_structure": "a calculated one from the Alexandria database"}, "ground_state": {"method": "r²SCAN+rVV10", "program": "dft", "energy_above_hull_meV_per_atom": 3, "magnetic_order": "none"}, "notes_on_the_results": {"notes": ["HSE06 puts the conduction bottom at zone-boundary point k = (0.5, 0, 0.5), so the electrons' masses may differ from these.", "HSE06 puts the valence top at Γ, so the holes' masses may differ from these."], "on_the_method": {"known_error": "We have no test on bands as narrow as its electrons', whose masses depend strongly on the functional, and whose real carriers often hop as small polarons."}}, "run_times": {"this_property": ["r²SCAN+rVV10 single point with band energies, 3 runs (4 atoms, 196 k-points): from 8 s (bands at 1 k-point) to 20 s (bands at 142 k-points) on 4 vCPUs (Intel Xeon), summing to 40 s.", "r²SCAN+rVV10 single point with band energies, 4 runs (4 atoms, 196 k-points): from 5 s (bands at 264 k-points) to 13 s (bands at 320 k-points) on 16 vCPUs (Intel Xeon), summing to 38 s.", "BoltzTraP2, band interpolation and Boltzmann transport (4 atoms, 10 bands, 698 irreducible k-points): 41 s on 4 vCPUs (AMD EPYC).", "Together these used 16 vCPU-minutes."]}}